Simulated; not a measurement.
{"formula": "AuIrS2", "space_group": "R-3m", "property": "band gap under pressure", "method": {"name": "r²SCAN, from cells of slightly less and more volume with the shape and atoms relaxed, at 0 K", "program": "dft", "known_error": "In our tests of r²SCAN on nine mostly stiff crystals without moments, the gap's dE/d ln V was on average 1.0 eV from the measured one and its dE/dP 7 meV per GPa, though a soft crystal's error per GPa can be many times that."}, "notes": ["The slopes leave out spin–orbit coupling, which can change them.", "The remaining notes are on the crystal's structure and ground state.", "The gap in r²SCAN is typically 20 to 30% too narrow, by our tests."], "caution": "Some of these results are doubtful; see the notes after them.", "values": {"gap_slope_with_pressure_meV_per_GPa": 7.2, "gap_slope_with_log_volume_eV": -0.89, "least_direct_gap_slope_with_log_volume_eV": 0.06, "hydrostatic_bulk_modulus_GPa": 123}, "structure": {"cell": {"a": 3.581, "c": 20.761}, "sites": [["Au", "3a", 0, 0, 0], ["Ir", "3b", 0, 0, 0.5], ["S", "6c", 0, 0, 0.1109]], "relaxed_in": "r²SCAN", "starting_structure": "a guess, made by putting other elements into a known structure and scaling its cell"}, "ground_state": {"method": "r²SCAN", "program": "dft", "energy_above_hull_meV_per_atom": 0, "band_gap_eV": 1.3, "band_gap_with_spin_orbit_eV": 1.31, "magnetic_order": "none"}, "notes_on_the_results": {"notes": ["With 2% less and more volume (steps of 0.02 in ln V), and the shape and atoms relaxed, the pressure changes by +2.57 and −2.36 GPa, which is a bulk modulus of 123 GPa. Each 1% of volume changes a by 0.44% and c by 0.11%.", "The r²SCAN gap changes by +17 meV when squeezed and by −18 meV when stretched, so dE/d ln V is −0.89 eV and dE/dP is 7.2 meV per GPa.", "The least direct gap changes by −2 meV when squeezed and by 0 meV when stretched, so its dE/d ln V is 0.06 eV and its dE/dP is −0.5 meV per GPa. The two sides differ, so that slope is rough.", "A slope of under 1 eV in the volume is within the method's error, so even its sign is unsure.", "The remaining notes are on the crystal's structure and ground state.", "The crystal's relaxation began in space group P2_1/m with 8 atoms in the primitive cell, and ended within 0.03 Å of the higher symmetry of space group R-3m."]}, "run_times": {"this_property": ["r²SCAN relaxation in a fixed cell, 5 runs (4 atoms, 578 k-points): from 12 s (1 step) to 19 s (3 steps) on 4 vCPUs (Intel Xeon), summing to 80 s.", "r²SCAN single point with band energies, 3 runs (4 atoms, 196 k-points, bands at 40 k-points): 9 to 10 s each on 4 vCPUs (Intel Xeon), summing to 29 s.", "Together these used 7.3 vCPU-minutes."]}}